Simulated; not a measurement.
{"formula": "MnAgAuGa", "space_group": "P-4m2", "property": "electric field gradients and quadrupole couplings", "method": {"name": "r²SCAN", "program": "dft", "known_error": "These runs use the DFT code's usual PAW data, as the ground state did."}, "notes": ["The gradients are for atoms at rest. Vzz is the tensor's principal value of largest size. A coupling is the size of eQVzz/h, for the isotope's tabulated quadrupole moment Q (Stone, IAEA, INDC(NDS)-0833, 2021). A site's number counts its element's sites in the structure's order.", "Spin–orbit coupling is left out, which can move the gradients at and beside Au. In our tests it moved some heavy elements' by next to nothing, and Bi's in Bi₂Se₃ by over half.", "The gradients are those of the magnetic state, whose order, uneven filling of the orbitals or slight distortion can give a site a gradient or an asymmetry that the structure's symmetry forbids. Where it makes a site's atoms differ, the largest is given. An NQR line leaves out the hyperfine field of that order, which would split it.", "The remaining notes are on the crystal's structure and ground state.", "r²SCAN can give a metal moments that are too large, or that the real one lacks, and can choose the wrong order."], "caution": "Some of these results are doubtful; see the notes after them.", "structure": {"cell": {"a": 4.677, "c": 5.977}, "sites": [["Mn", "2g", 0, 0.5, 0.2465], ["Ag", "1a", 0, 0, 0], ["Ag", "1c", 0.5, 0.5, 0.5], ["Au", "1b", 0.5, 0.5, 0], ["Au", "1d", 0, 0, 0.5], ["Ga", "2g", 0, 0.5, 0.748]], "relaxed_in": "r²SCAN", "starting_structure": "a calculated one from the Alexandria database"}, "values": {"sites": {"Mn": {"Vzz_1e21_V_per_m2": -0.59, "asymmetry": 0.58, "isotope": "55Mn", "quadrupole_coupling_size_MHz": 4.72, "highest_NQR_line_MHz": 1.34}, "Ag1": {"Vzz_1e21_V_per_m2": -3.32, "asymmetry": 0.0}, "Ag2": {"Vzz_1e21_V_per_m2": -3.91, "asymmetry": 0.0}, "Au1": {"Vzz_1e21_V_per_m2": -4.15, "asymmetry": 0.0, "Vzz_axis": "along c (towards a neighbouring Ag)", "isotope": "197Au", "quadrupole_coupling_size_MHz": 54.9, "highest_NQR_line_MHz": 27.4}, "Au2": {"Vzz_1e21_V_per_m2": -3.24, "asymmetry": 0.0, "Vzz_axis": "along c (towards a neighbouring Ag)", "isotope": "197Au", "quadrupole_coupling_size_MHz": 42.8, "highest_NQR_line_MHz": 21.4}, "Ga": {"Vzz_1e21_V_per_m2": -1.83, "asymmetry": 0.1, "isotope": "69Ga", "quadrupole_coupling_size_MHz": 7.56, "highest_NQR_line_MHz": 3.79}}}, "ground_state": {"method": "r²SCAN", "program": "dft", "energy_above_hull_meV_per_atom": 81, "magnetic_order": "antiferromagnetic", "kind_of_order_is_decided_in_this_method": false}, "notes_on_the_results": {"notes": ["At Au2, a coarser mesh of k-points changes the gradient by 13%.", "By Löwdin's projections in the DFT code, Au1's d orbitals hold 9.64 electrons, and dxy + dx²−y² − (dxz + dyz)/2 − dz² is −0.01, with z along the axis of Vzz; Au2's d orbitals hold 9.64 electrons, and dxy + dx²−y² − (dxz + dyz)/2 − dz² is −0.01, with z along the axis of Vzz. These counts move charge from anions to cations, so they compare only between sites with like neighbours, and to about 0.03 electron. A positive imbalance makes Vzz more positive, but uneven p orbitals, which aren't counted, often outweigh it.", "The gradient at Au1 and Au2 is less sure than the known error says. Those of linear gold(I) were 11 to 38% too small, and those of square-planar gold(III) up to 1.9 mm/s off, most of all where the measured one is near zero.", "At Mn, Ag1, Ag2 and Ga, a coarser mesh of k-points may change the gradient by up to a quarter, or by 0.04 × 10²¹ V/m² where it is small.", "The remaining notes are on the crystal's structure and ground state.", "The crystal's structure is within 0.1 Å of space group I-4m2.", "The crystal's relaxation began in space group F-43m with 4 atoms in the primitive cell, and didn't keep that symmetry.", "The magnetic order is undecided, since the lowest states are too close to rank with confidence.", "Against the structure on which the magnetic orders were first compared, the lowest one's relaxation strains the crystal by up to 6.7%."]}, "run_times": {"this_property": ["r²SCAN single point with electric field gradients (16 atoms, 726 k-points, spin-polarised): 3.5 min on 16 vCPUs (Intel Xeon).", "r²SCAN single point with electric field gradients on a coarser k-mesh as a check (16 atoms, 384 k-points, spin-polarised): 5.4 min on 4 vCPUs (Intel Xeon).", "r²SCAN single point (16 atoms, 864 k-points, spin-polarised): 1.9 min on 16 vCPUs (AMD EPYC).", "Together these used 1.8 vCPU-hours."]}}